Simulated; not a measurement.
{"formula": "Sr3YMg4", "space_group": "P4/mmm", "property": "magnetic moments under pressure", "method": {"name": "r²SCAN, from cells of slightly less and more volume with the shape and atoms relaxed, at 0 K", "program": "dft", "known_error": "In our tests of r²SCAN on three strongly magnetic metals, the net moment's fall with pressure was within 12% of the measured one in two of them, but three times too small in YFe₂, and in 29 crystals whose d ln m/d ln V was 1 or more, another meta-GGA found no magnetic order in half, and typically differed by a factor of two in the rest."}, "caution": "The crystal's structure or ground state is in some doubt; see the notes after the results.", "values": {"log_moment_slope_with_log_volume": null, "hydrostatic_bulk_modulus_GPa": 24.5}, "structure": {"cell": {"a": 4.054, "c": 16.708}, "sites": [["Sr", "1a", 0, 0, 0], ["Sr", "2g", 0, 0, 0.2632], ["Y", "1b", 0, 0, 0.5], ["Mg", "2h", 0.5, 0.5, 0.1298], ["Mg", "2h", 0.5, 0.5, 0.3978]], "relaxed_in": "r²SCAN", "starting_structure": "a calculated one from the Alexandria database"}, "ground_state": {"method": "r²SCAN", "program": "dft", "energy_above_hull_meV_per_atom": 41, "magnetic_order": "ferromagnetic", "kind_of_order_is_decided_in_this_method": false}, "notes_on_the_results": {"notes": ["With 2% less and more volume (steps of 0.02 in ln V), and the shape and atoms relaxed, in the same magnetic order, the pressure changes by +0.51 and −0.47 GPa, which is a bulk modulus of 24.5 GPa. Each 1% of volume changes a by 0.32% and c by 0.36%.", "The moments are too weak for a slope, at 0.049 μB per atom. From the squeezed cell to the stretched one, the integral of the spin density's size is 0.049, 0.049 and 0.049 μB per atom.", "The remaining notes are on the crystal's structure and ground state.", "The magnetic order is undecided, since a rougher run with opposed spins, which are slight within the atomic spheres, ended near or below parallel spins and wasn't followed up. DFT often gives a metal weak moments that the real one lacks, so this one's may not be real."]}, "run_times": {"this_property": ["r²SCAN relaxation in a fixed cell, 5 runs (8 atoms, 324 k-points, spin-polarised): from 16 s (1 step) to 45 s (3 steps) on 16 vCPUs, summing to 2.4 min."]}}